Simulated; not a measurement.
{"material": "amorphous SiO₂/largely crystalline HfO₂ with an oxide layer of 75% Mg and 25% Sc", "family": "dipole layers between amorphous silica and largely crystalline hafnia", "design": {"dopant": "Mg", "codopant": "Sc", "share": 25}, "added_cations_1e14_per_cm2": {"Mg": 5.44, "Sc": 1.81}, "method": "Learned potentials made this structure. NEP89 quenched the two films, and PET-MAD relaxed them, and then, with every mass set to 25 u, melted the middle of the stack at 5000 K, held it at 3200 K for 4.5 ps, cooled it to 1400 K in 9 ps and then to 100 K, and relaxed it. r²SCAN at 500 eV (PAW, Γ point, dipole correction) then relaxed it for up to 12 steps, towards 0.12 eV/Å. Atoms tagged 0 stayed where the potentials put them, and those tagged 2 moved as one body. The undoped stacks' and crystalline oxides' values were calculated beforehand in the DFT code, with the same PAW files. A threshold shift is the vacuum step of a blank, which is the same stack with a layer of HfO₂, less this stack's.", "check_against_measurements": "This method missed its check: for six elements, differences between mean shifts were 0.32 V off, where 0.25 was allowed and predicting no change gives 0.44. That supports a large change's direction, and not its size. The other quantities are unchecked. Measured with Sc alone, in other stacks: −0.05 V for a whole film of its oxide, with fixed charge taken out (Adachi et al., ECS Transactions 11(4), 157, 2007).", "limits": "There is no silicon channel, gate metal or fixed charge, and the layer was put at the interface by hand. The potentials have no explicit long-range electrostatics. PET-MAD's energies favour large dipoles more than r²SCAN's do, so it probably exaggerates differences between layers. The slab's free faces can set its gap. The melt's height is fixed by an assumed volume for each oxide, which the added thickness mostly repeats.", "note": "This is one small glass. Its step scatters from glass to glass by 0.6 to 1.2 V, depending on the layer, so only the mean of many is a prediction. A state's shares are as the DFT code divides it among the atoms, and another division would give other shares.", "zero_of_the_shifts": "The blank only adds HfO₂ to HfO₂, which should shift nothing, yet its vacuum step lies 0.26 ± 0.05 V from that of the stack with no layer, for an unknown cause. So the zero of these shifts is unsure by about that much, and those from the blank were mostly more negative than the measured ones.", "threshold_shift_of_all_cells_V": {"mean": -0.385, "standard_error": 0.079, "cells": 128, "mean_from_the_stack_with_no_layer": -0.121}, "r2SCAN": {"vacuum_step_hafnia_less_silica_eV": 0.033, "slab_gap_eV": 3.516, "highest_filled_state_shares": {"Si": 0.04, "O": 0.94, "Hf": 0.0, "Mg": 0.01, "Sc": 0.0}, "lowest_empty_state_shares": {"Si": 0.08, "O": 0.32, "Hf": 0.01, "Mg": 0.02, "Sc": 0.57}, "threshold_shift_V": -1.274, "largest_force_left_eV_per_angstrom": 0.093, "dopants": {"Mg": {"effective_coordination_number": 3.82, "oxygen_bond_angstrom": 1.987, "share_of_its_oxygens_on_Si": 0.89, "share_of_its_oxygens_on_Hf": 0.28}, "Sc": {"effective_coordination_number": 3.75, "oxygen_bond_angstrom": 2.006, "share_of_its_oxygens_on_Si": 0.88, "share_of_its_oxygens_on_Hf": 0.38}}, "Si_O_Si_bridges": 37, "oxygens_on_one_Si": 22, "O_O_bonds": 0}, "structure_from_the_learned_potentials": {"cell_angstrom": [10.5, 10.5, 28.0], "elements": "Si Si O O O O Si Si O Si Si Si O O Si O O O O O Si Si Si O Si Si O O Si Si O Si O O O O O Si Si O O O O O O O O O O O Si O Si O O O Si O O O Si O O O O O O O O Si Si O O O O O Hf Hf Hf O O O Hf O O O O O Hf O Hf O Hf O O O O Hf O O Hf O Hf Hf Hf O O Hf Hf O Hf O O O O O Hf O O O O O Hf Hf Hf O Hf O Hf O O O O O O Hf O O O O O Hf O Hf O Mg O Mg Mg O Sc Mg O O Sc Mg O Mg O O O", "tags": "11101110100010000010101010011111000100001110011001001010010111100110010111211111121212222121212112221222111211222212111221212112221111222222112111111111111111111", "positions_angstrom": [[2.971, 8.093, 14.38], [8.324, 0.934, 9.18], [5.717, 6.594, 11.96], [2.651, 1.291, 7.172], [4.502, 8.436, 14.08], [0.012, 9.53, 12.286], [6.02, 8.064, 11.373], [8.625, 1.405, 6.063], [6.428, 4.181, 11.067], [2.862, 2.906, 7.102], [1.826, 6.92, 8.455], [10.411, 3.842, 6.013], [4.59, 8.741, 10.803], [6.499, 3.457, 7.336], [7.624, 4.631, 7.38], [4.256, 3.054, 6.181], [7.015, 5.874, 6.556], [8.949, 10.359, 5.64], [6.862, 9.884, 15.531], [7.37, 8.236, 5.514], [6.422, 0.962, 15.471], [3.783, 0.12, 7.21], [2.88, 4.302, 9.948], [3.461, 9.398, 6.178], [9.654, 10.479, 13.301], [7.291, 8.768, 8.721], [8.755, 1.414, 7.706], [8.435, 5.674, 13.295], [9.695, 4.952, 12.488], [7.801, 3.907, 10.252], [7.77, 1.873, 15.652], [8.992, 5.868, 14.843], [2.096, 7.242, 5.309], [6.136, 8.044, 7.83], [7.091, 1.838, 5.576], [2.138, 7.735, 13.046], [9.135, 4.276, 6.926], [0.604, 6.722, 5.797], [6.324, 7.329, 6.367], [3.176, 3.6, 8.561], [4.576, 0.957, 10.908], [2.314, 9.479, 15.103], [7.724, 2.284, 9.922], [7.843, 4.937, 8.944], [9.776, 2.42, 5.431], [7.135, 8.029, 10.166], [1.505, 8.045, 9.597], [1.421, 3.504, 6.596], [3.222, 7.095, 7.632], [1.91, 5.59, 9.565], [3.409, 7.758, 6.154], [8.639, 8.682, 7.761], [5.275, 5.008, 11.855], [4.869, 7.239, 5.645], [2.378, 0.144, 10.742], [10.0, 7.893, 5.532], [8.78, 8.806, 6.113], [2.461, 2.962, 10.818], [7.026, 10.352, 8.968], [9.096, 4.2, 11.152], [3.025, 1.564, 11.407], [10.242, 3.984, 13.632], [3.982, 5.108, 10.799], [5.224, 0.85, 6.985], [3.758, 9.966, 8.671], [8.305, 0.706, 12.727], [3.009, 1.562, 12.964], [0.204, 5.249, 5.176], [0.657, 6.54, 7.414], [3.888, 10.065, 10.242], [5.748, 2.313, 6.464], [9.53, 0.217, 9.882], [3.702, 4.379, 16.965], [6.168, 2.353, 19.186], [7.899, 2.541, 22.819], [5.635, 1.219, 16.901], [7.528, 6.05, 17.288], [4.908, 4.369, 18.625], [5.158, 7.861, 18.689], [3.784, 2.659, 18.771], [10.316, 6.722, 14.95], [2.649, 6.046, 22.812], [10.284, 7.569, 18.758], [10.34, 2.544, 22.761], [1.166, 7.666, 17.328], [7.901, 6.04, 22.814], [2.642, 9.545, 22.816], [10.294, 7.797, 20.805], [9.045, 7.793, 22.391], [3.76, 9.187, 18.099], [6.458, 9.541, 21.291], [1.074, 2.618, 19.204], [9.046, 0.79, 22.393], [1.041, 5.968, 19.195], [7.571, 4.288, 21.002], [5.915, 7.424, 16.886], [9.067, 5.824, 18.61], [3.792, 0.792, 22.392], [5.044, 0.791, 20.807], [7.574, 0.789, 21.005], [2.318, 2.786, 17.223], [5.045, 7.79, 20.805], [3.792, 7.794, 22.388], [3.795, 4.293, 22.393], [10.331, 1.015, 18.499], [6.031, 9.646, 19.182], [1.161, 4.558, 17.073], [1.209, 6.046, 21.285], [8.813, 9.586, 16.359], [6.347, 6.105, 19.131], [6.459, 6.04, 21.29], [7.572, 7.792, 21.003], [5.044, 4.291, 20.808], [10.296, 0.792, 20.806], [0.727, 9.546, 19.11], [10.341, 6.045, 22.759], [2.46, 6.041, 17.198], [5.629, 1.322, 14.11], [2.815, 2.205, 15.446], [2.322, 7.796, 20.997], [2.324, 0.795, 21.0], [2.554, 0.794, 17.827], [6.458, 2.538, 21.292], [7.462, 2.375, 17.688], [1.206, 9.546, 21.286], [8.694, 8.058, 17.584], [4.595, 0.739, 18.682], [10.336, 9.546, 22.761], [1.209, 2.544, 21.288], [2.647, 2.545, 22.817], [8.957, 2.776, 18.886], [7.717, 6.847, 15.351], [0.14, 2.352, 16.932], [9.28, 9.321, 14.425], [5.083, 9.541, 22.759], [9.046, 4.289, 22.389], [5.089, 2.541, 22.765], [5.091, 6.045, 22.765], [7.894, 9.541, 22.824], [2.323, 4.294, 21.002], [6.532, 4.228, 17.365], [10.349, 4.226, 18.593], [10.295, 4.29, 20.803], [1.987, 9.488, 17.137], [3.815, 6.234, 18.686], [1.798, 6.836, 11.312], [4.814, 4.289, 13.175], [4.109, 2.79, 14.122], [1.894, 0.846, 14.394], [0.151, 6.184, 12.015], [6.169, 8.065, 14.919], [9.791, 2.756, 15.058], [8.798, 4.741, 16.054], [2.991, 6.964, 15.55], [6.473, 0.55, 12.388], [0.11, 7.786, 13.384], [0.018, 1.115, 14.065], [0.512, 9.699, 10.419], [8.443, 0.485, 17.855], [6.535, 9.073, 12.523], [0.138, 10.272, 16.765]]}, "structure_after_r2SCAN": {"cell_angstrom": [10.5, 10.5, 28.0], "elements": "Si Si O O O O Si Si O Si Si Si O O Si O O O O O Si Si Si O Si Si O O Si Si O Si O O O O O Si Si O O O O O O O O O O O Si O Si O O O Si O O O Si O O O O O O O O Si Si O O O O O Hf Hf Hf O O O Hf O O O O O Hf O Hf O Hf O O O O Hf O O Hf O Hf Hf Hf O O Hf Hf O Hf O O O O O Hf O O O O O Hf Hf Hf O Hf O Hf O O O O O O Hf O O O O O Hf O Hf O Mg O Mg Mg O Sc Mg O O Sc Mg O Mg O O O", "tags": "11101110100010000010101010011111000100001110011001001010010111100110010111211111121212222121212112221222111211222212111221212112221111222222112111111111111111111", "positions_angstrom": [[2.87, 8.447, 14.243], [8.309, 0.958, 9.183], [5.736, 6.657, 11.939], [2.651, 1.291, 7.172], [4.401, 8.804, 13.922], [-0.176, 9.515, 12.182], [6.046, 8.118, 11.366], [8.625, 1.405, 6.063], [6.541, 4.222, 11.161], [2.862, 2.906, 7.102], [1.826, 6.92, 8.455], [10.411, 3.842, 6.013], [4.632, 8.831, 10.802], [6.499, 3.457, 7.336], [7.624, 4.631, 7.38], [4.256, 3.054, 6.181], [7.015, 5.874, 6.556], [8.949, 10.359, 5.64], [6.694, 10.282, 15.321], [7.37, 8.236, 5.514], [6.295, 1.36, 15.293], [3.783, 0.12, 7.21], [2.944, 4.358, 9.925], [3.461, 9.398, 6.178], [9.471, 10.512, 13.139], [7.291, 8.768, 8.721], [8.755, 1.414, 7.706], [8.481, 5.164, 13.481], [9.802, 4.851, 12.502], [7.852, 3.924, 10.266], [7.686, 2.223, 15.421], [8.777, 5.915, 14.898], [2.096, 7.242, 5.309], [6.136, 8.044, 7.83], [7.091, 1.838, 5.576], [2.017, 7.972, 12.947], [9.135, 4.276, 6.926], [0.604, 6.722, 5.797], [6.324, 7.329, 6.367], [3.176, 3.6, 8.561], [4.55, 1.037, 10.846], [2.179, 9.82, 14.936], [7.706, 2.317, 9.89], [7.843, 4.937, 8.944], [9.776, 2.42, 5.431], [7.164, 8.047, 10.168], [1.462, 8.066, 9.564], [1.421, 3.504, 6.596], [3.222, 7.095, 7.632], [1.939, 5.631, 9.593], [3.409, 7.758, 6.154], [8.639, 8.682, 7.761], [5.317, 5.073, 11.789], [4.869, 7.239, 5.645], [2.359, 0.2, 10.7], [10.0, 7.893, 5.532], [8.78, 8.806, 6.113], [2.481, 3.065, 10.825], [7.026, 10.352, 8.968], [9.186, 4.187, 11.111], [3.002, 1.633, 11.358], [10.661, 3.854, 13.382], [4.177, 5.115, 10.581], [5.224, 0.85, 6.985], [3.758, 9.966, 8.671], [8.166, 0.782, 12.514], [2.982, 1.607, 12.904], [0.204, 5.249, 5.176], [0.657, 6.54, 7.414], [3.878, 10.116, 10.233], [5.748, 2.313, 6.464], [9.545, 0.268, 9.843], [3.477, 4.827, 16.8], [6.019, 2.879, 18.933], [7.703, 3.071, 22.609], [5.489, 1.736, 16.663], [7.314, 6.551, 17.227], [4.688, 4.843, 18.437], [4.97, 8.384, 18.485], [3.595, 3.136, 18.608], [10.086, 6.785, 14.901], [2.453, 6.576, 22.603], [10.108, 8.09, 18.554], [10.144, 3.074, 22.552], [0.994, 8.158, 17.117], [7.705, 6.57, 22.604], [2.446, 10.075, 22.607], [10.098, 8.327, 20.596], [8.849, 8.323, 22.182], [3.611, 9.681, 17.861], [6.262, 10.071, 21.082], [0.855, 3.16, 18.975], [8.85, 1.32, 22.184], [0.855, 6.488, 18.968], [7.376, 4.818, 20.793], [5.839, 7.966, 16.714], [8.86, 6.395, 18.536], [3.596, 1.322, 22.182], [4.848, 1.321, 20.598], [7.378, 1.319, 20.796], [2.11, 3.237, 17.052], [4.849, 8.32, 20.595], [3.596, 8.324, 22.179], [3.599, 4.823, 22.184], [10.148, 1.513, 18.315], [5.855, 10.161, 18.976], [0.958, 5.001, 16.888], [1.013, 6.576, 21.076], [8.634, 10.116, 16.211], [6.149, 6.621, 18.95], [6.263, 6.57, 21.081], [7.377, 8.322, 20.794], [4.848, 4.821, 20.599], [10.1, 1.322, 20.596], [0.541, 10.043, 18.912], [10.145, 6.575, 22.549], [2.24, 6.489, 17.059], [5.534, 1.656, 13.905], [2.586, 2.531, 15.297], [2.126, 8.326, 20.788], [2.128, 1.325, 20.791], [2.366, 1.264, 17.71], [6.262, 3.068, 21.082], [7.33, 2.977, 17.411], [1.01, 10.076, 21.077], [8.526, 8.53, 17.319], [4.444, 1.258, 18.486], [10.141, 10.076, 22.552], [1.013, 3.074, 21.079], [2.451, 3.075, 22.608], [8.771, 3.269, 18.686], [7.428, 6.854, 15.127], [0.0, 2.715, 16.683], [9.032, 9.449, 14.325], [4.887, 10.071, 22.55], [8.85, 4.819, 22.18], [4.893, 3.071, 22.556], [4.895, 6.575, 22.555], [7.698, 10.071, 22.615], [2.127, 4.824, 20.793], [6.274, 4.763, 17.162], [10.091, 4.762, 18.349], [10.099, 4.82, 20.594], [1.823, 9.969, 16.968], [3.644, 6.736, 18.482], [1.614, 6.929, 11.318], [4.679, 4.447, 13.072], [3.945, 2.995, 14.021], [1.705, 1.145, 14.258], [-0.007, 6.267, 12.066], [6.11, 8.391, 14.712], [9.77, 2.842, 14.801], [8.678, 4.967, 16.289], [2.882, 7.334, 15.409], [6.326, 0.63, 12.344], [-0.021, 7.872, 13.392], [-0.167, 1.16, 13.874], [0.493, 9.728, 10.381], [8.264, 1.008, 17.679], [6.557, 9.112, 12.522], [-0.029, 10.714, 16.568]]}, "run_times": ["melt and quench of 2 cells with the learned potential PET-MAD, 64 runs (161 atoms): 1,972 to 5,791 s each on 4 vCPUs (AMD EPYC, Intel Xeon).", "r²SCAN relaxation, 128 runs (161 atoms): 85 to 767 s each on 16 vCPUs (AMD EPYC, Intel Xeon).", "HSE06 single point, 4 runs (161 atoms): 411 to 1,130 s each on 16 vCPUs (AMD EPYC, Intel Xeon)."]}